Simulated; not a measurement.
{"formula": "YZrAu", "space_group": "P2_1/m", "property": "orbital make-up of the electronic states", "method": {"name": "r²SCAN, with Löwdin's projections of the states", "program": "our DFT code", "known_error": "In our tests on 61 crystals, our DFT code and VASP agreed within 0.05 eV on a centre and 1 point on a share nine times in ten, but another choice of orbitals often changes a share by 10 to 60% of itself, and typically moves a centre by 0.1 eV, or by 0.3 for an early metal's d and 0.7 for a metal's p."}, "notes": ["Our DFT code projects the states on free atoms' orbitals, made orthogonal by Löwdin's method, and our own script averages over energy, so counts and shares are approximate.", "A shell's centre is the mean energy of the middle 80% of its filled states, over all its element's atoms, and its marks are the means around their 10% and 90% points. Its count includes its share of the bonds, so a formally empty shell has one too.", "Energies are from the Fermi level, and states are counted down to −12 eV, or −17 for Y 4d and Zr 4d. A shell may have gaps between its marks, so its centre is a mean and needn't be a level. Weight in a distant band can pull a mark far out, and the centre too.", "Densities of states are of both spins, and are converged to about 5%, except beside narrow peaks and in dips. Those at the Fermi level are averaged over about 0.1 eV, so beside a steep edge they take in its tail.", "The rest of the states lies in shells that aren't named, such as most elements' outer s, or in no orbital, as between the atoms. Most metals' empty p shells aren't projected on, so their neighbours' counts and shares take in part of that weight.", "The d shell of Y is wide enough to take in part of the neighbours' states, so its weight in the filled states and at the Fermi level can be too high.", "These states are calculated without spin–orbit coupling, which would split Au 5d."], "caution": "The crystal's structure or ground state is in some doubt; see the notes after the results.", "values": {"filled_shells": {"Y 4d": {"electrons_per_atom": 2.1, "centre_eV": -2.01, "lower_mark_eV": -5.4, "upper_mark_eV": -0.2}, "Zr 4d": {"electrons_per_atom": 3.2, "centre_eV": -1.5, "lower_mark_eV": -4.8, "upper_mark_eV": -0.3}, "Au 5d": {"electrons_per_atom": 9.5, "centre_eV": -5.34, "lower_mark_eV": -5.7, "upper_mark_eV": -4.9}}, "states_at_the_fermi_level_per_eV_per_atom": 0.83, "mean_states_per_eV_per_atom_in_ranges_from_the_fermi_level": {"−1.5 to 0 eV": 0.87, "−0.3 to 0 eV": 0.87, "0 to 0.3 eV": 0.83, "0 to 1.5 eV": 0.98}, "shares_at_the_fermi_level_percent": {"Zr 4d": 41, "Y 4d": 35, "Au 5d": 3, "the rest": 21}, "states_at_the_fermi_level_per_eV_per_atom_of_its_element": {"Y 4d": 0.87, "Zr 4d": 1.02, "Au 5d": 0.062}}, "structure": {"cell": {"a": 3.722, "b": 4.71, "c": 8.222, "beta": 93.75}, "sites": [["Y", "2e", 0.2191, 0.25, 0.1497], ["Zr", "2e", 0.7554, 0.25, 0.5281], ["Au", "2e", 0.278, 0.25, 0.7832]], "relaxed_in": "r²SCAN", "starting_structure": "a calculated one from the Alexandria database"}, "ground_state": {"method": "r²SCAN", "program": "our DFT code", "energy_above_hull_meV_per_atom": 81, "magnetic_order": "ferromagnetic", "kind_of_order_is_decided_in_this_method": false}, "notes_on_the_results": {"notes": ["Within 1.5 eV of the Fermi level the density of states, per eV and atom and averaged over about 0.1 eV, is highest (1.43) at +1.25 eV. Within 1.5 eV of the Fermi level it is lowest (0.54) at the lower end of that range.", "The remaining notes are on the crystal's structure and ground state.", "The magnetic order is undecided, since the lowest states are too close to rank with confidence. DFT often gives a metal weak moments that the real one lacks, so this one's may not be real."]}, "run_times": {"this_property": ["Our DFT code, r²SCAN single point with density of states (6 atoms, 400 k-points, 2,016-point k-mesh for the density of states, spin-polarised): 1.9 min on 16 vCPUs (Intel Xeon)."]}}